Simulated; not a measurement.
{"formula": "Y4GeSbSe2", "space_group": "P2/m", "property": "plasma frequency and Fermi velocity", "method": {"name": "r²SCAN+rVV10", "program": "The DFT code and BoltzTraP2 26.3.1", "known_error": "In our tests on 28 metals, its plasma frequencies missed the measured ones by 13% in the median and were mostly too high, most of all in the magnets Fe and FeSn, at 1.7 and 2.6 times the measured."}, "notes": ["BoltzTraP2 interpolated the bands from 2132 irreducible k-points. The sums over the Fermi surface are at 300 K, without spin–orbit coupling. The plasma frequency is Drude's, unscreened. All electrons are taken to have one mean free path λ, which isn't calculated. Correlations that make electrons heavier are left out."], "structure": {"cell": {"a": 7.208, "b": 4.172, "c": 7.263, "beta": 109.41}, "sites": [["Y", "2m", 0.2485, 0, 0.7622], ["Y", "2n", 0.2412, 0.5, 0.2361], ["Ge", "1a", 0, 0, 0], ["Sb", "1f", 0, 0.5, 0.5], ["Se", "1e", 0.5, 0.5, 0], ["Se", "1g", 0.5, 0, 0.5]], "relaxed_in": "r²SCAN+rVV10", "starting_structure": "a calculated one from the Alexandria database"}, "values": {"plasma_frequency_eV": 3.7, "rms_fermi_velocity_1e5_m_per_s": 7.66, "resistivity_times_mean_free_path_1e-16_ohm_m2": 27.6, "lowest_plasma_frequency_eV": 3.62, "highest_plasma_frequency_eV": 3.79, "resistivity_times_mean_free_path_along_best_axis_1e-16_ohm_m2": 26.4, "resistivity_times_mean_free_path_along_worst_axis_1e-16_ohm_m2": 28.6}, "ground_state": {"method": "r²SCAN+rVV10", "program": "dft", "energy_above_hull_meV_per_atom": 35, "magnetic_order": "none"}, "notes_on_the_results": {"notes": ["The plasma frequency is 3.79 eV along b, 3.70 at 5° from the normal to the bc plane and 3.62 at 5° from c, with a root mean square of 3.70. On their own k-mesh, these sums have 0.23 states per eV and atom at the Fermi level.", "The resistivity times λ is 26.4 × 10⁻¹⁶ Ω m² along b, 27.9 at 12° from [101] and 28.6 at 12° from [10−1], with a harmonic mean of 27.6."]}, "run_times": {"this_property": ["r²SCAN+rVV10 single point with band energies, 7 runs (8 atoms, 240 k-points): from 11 s (bands at 104 k-points) to 41 s (bands at 2,132 k-points) on 16 vCPUs (AMD EPYC), summing to 2.2 min.", "BoltzTraP2, band interpolation and Boltzmann transport, 4 runs (8 atoms, 3 bands): from 4 s (104 irreducible k-points) to 21 s (2,132 irreducible k-points) on 4 vCPUs, summing to 34 s.", "Together these used 37 vCPU-minutes."]}}